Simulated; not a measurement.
{"formula": "Rb3LaSb2Te6", "space_group": "C2/m", "property": "electric field gradients and quadrupole couplings", "method": {"name": "r²SCAN+rVV10", "program": "dft", "known_error": "In our tests on 74 crystals, 83 quadrupole couplings of various elements lay typically 10% from the measured ones, and within 25% four times in five, though small ones can be far off."}, "notes": ["The gradients are for atoms at rest. Vzz is the tensor's principal value of largest size. A coupling is the size of eQVzz/h, for the isotope's tabulated quadrupole moment Q (Stone, IAEA, INDC(NDS)-0833, 2021). A site's number counts its element's sites in the structure's order.", "Spin–orbit coupling is left out, which can move the gradients at and beside Sb and Te. In our tests it moved some heavy elements' by next to nothing, and Bi's in Bi₂Se₃ by over half.", "The remaining notes are on the crystal's structure and ground state.", "The gap in r²SCAN+rVV10 is typically 20 to 30% too narrow, by our tests.", "With spin–orbit coupling a gap in r²SCAN+rVV10 is usually too narrow, so it needn't be nearer the real one than the gap without."], "values": {"sites": {"Rb1": {"Vzz_1e21_V_per_m2": -3.98, "asymmetry": 0.04, "isotope": "87Rb", "quadrupole_coupling_size_MHz": 12.8, "highest_NQR_line_MHz": 6.42}, "Rb2": {"Vzz_1e21_V_per_m2": -3.55, "asymmetry": 0.15, "isotope": "87Rb", "quadrupole_coupling_size_MHz": 11.5, "highest_NQR_line_MHz": 5.75}, "La": {"Vzz_1e21_V_per_m2": 4.03, "asymmetry": 0.1, "isotope": "139La", "quadrupole_coupling_size_MHz": 20.1, "highest_NQR_line_MHz": 4.3}, "Sb": {"Vzz_1e21_V_per_m2": -1.83, "asymmetry": 0.04, "Vzz_axis": "at 56° to its shortest bond (to Te)", "isotope": "121Sb", "quadrupole_coupling_size_MHz": 24.0, "highest_NQR_line_MHz": 7.21}, "Te1": {"Vzz_1e21_V_per_m2": -26.3, "asymmetry": 0.24}, "Te2": {"Vzz_1e21_V_per_m2": -26.6, "asymmetry": 0.21}}}, "structure": {"cell": {"a": 7.916, "b": 13.714, "c": 8.848, "beta": 107.4}, "sites": [["Rb", "2a", 0, 0, 0], ["Rb", "4g", 0, 0.337, 0], ["La", "2d", 0, 0.5, 0.5], ["Sb", "4h", 0, 0.1672, 0.5], ["Te", "4i", 0.2211, 0, 0.7017], ["Te", "8j", 0.2411, 0.3269, 0.7032]], "relaxed_in": "r²SCAN+rVV10", "starting_structure": "a calculated one from the Alexandria database"}, "ground_state": {"method": "r²SCAN+rVV10", "program": "dft", "energy_above_hull_meV_per_atom": 10, "magnetic_order": "none"}, "notes_on_the_results": {"notes": ["By Löwdin's projections, Sb's p orbital along the axis of Vzz holds 0.88 electrons, and the two across it 0.85 each on average. These counts move charge from anions to cations, so they compare only between sites with like neighbours, and to about 0.03 electron. In our tests an imbalance of under 0.2 electron followed the gradient poorly."]}, "run_times": {"this_property": ["r²SCAN+rVV10 single point with electric field gradients (12 atoms, 100 k-points): 10 s on 16 vCPUs (AMD EPYC).", "r²SCAN+rVV10 single point (12 atoms, 100 k-points): 26 s on 16 vCPUs (Intel Xeon).", "Together these used 9.6 vCPU-minutes."]}}